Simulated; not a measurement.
{"formula": "DyPdBi", "space_group": "F-43m", "property": "point defect", "of": {"defect": "interstitial H"}, "method": {"name": "HSE06 supercell at one k-point, with the atoms held where r²SCAN left them after a search in PBEsol, and corrected for its size", "program": "VASP 6.6.1, with our DFT code for the band gap and the permittivities, and pydefect 0.10.1 for the correction", "known_error": "Hydrogen's levels were 0.09 eV from measured ones on average in eight semiconductors; those tests had no host whose gap r²SCAN closes."}, "notes": ["Charges from +1 to −1 were calculated, in a supercell of 48 atoms whose images lie 11.5 Å apart. There, at one mean-value k-point, away from Γ, VASP relaxed eleven defect structures with PBEsol, and then, with r²SCAN, the best at each charge that the defect held. A relaxation stops, often at its first step in the second functional, once it is predicted to gain under 4 meV more in the first or 8 meV in the second, and that gain is counted. One that runs out of steps may have up to 50 meV left. The size correction (after Kumagai and Oba) uses a static permittivity of 20, from our DFT code's perturbation theory with r²SCAN. That functional gives this crystal a direct gap of only 0.09 eV, so the permittivity is a rough one, from a coarse k-mesh that avoids the points of high symmetry.", "This method can miss carriers that trap themselves on low-spin Co in its oxides, so it may miss one on Pd here, and a shallow level may in truth be deep.", "A shallow level's depth isn't the hybrid's own, since the model takes its mass and permittivity from the study in r²SCAN.", "The remaining notes are on the crystal's structure and ground state.", "Dy is calculated as trivalent, with its 4f electrons held in the core, so their moment and levels are left out. Its PAW file is pslibrary's, regenerated with an added f projector that was set by agreement with VASP.", "Without spin–orbit coupling, the gap in r²SCAN of a compound of Pb, Bi or Po can be far wider than the real one, as it is in PbTe and Bi₂Te₃.", "The ground state's values with spin–orbit coupling are our DFT code's without it, plus the changes that VASP finds in r²SCAN, since our DFT code can't add it with our PAW files that hold 4f electrons in the core."], "caution": "Some of these results are doubtful; see the notes after them.", "structure": {"cell": {"a": 6.668}, "sites": [["Dy", "4a", 0, 0, 0], ["Pd", "4c", 0.25, 0.25, 0.25], ["Bi", "4b", 0.5, 0.5, 0.5]], "relaxed_in": "r²SCAN", "starting_structure": "a calculated one from the Materials Project"}, "values": {"host_band_gap_eV": 0.24, "stable_charges": [0, -1], "transition_levels": [{"charges": "0/-1", "above_valence_band_eV": 0.0, "below_conduction_band_eV": 0.24, "kind": "shallow acceptor"}]}, "ground_state": {"method": "r²SCAN", "program": "our DFT code", "energy_above_hull_meV_per_atom": 0, "magnetic_order_without_4f_moments": "none"}, "notes_on_the_results": {"notes": ["VASP then ran HSE06 on three of the defect's structures and on the perfect cell, with the atoms held. Those are the states that were stable in r²SCAN or might become so, and the hybrid hasn't tested any other charge. The valence-band top is the perfect cell's highest level, moved by r²SCAN's step from its k-point to the true top, and the gap of 0.2 eV is HSE06's by our DFT code. Spin–orbit coupling is left out, and may narrow that gap by up to about 1 eV. The 4f electrons of Dy are held in the core, so any band edge, level or trapping that they would bring is left out.", "As the Fermi level rises through the gap, the defect's charge goes from 0 to −1. (0/−1) is shallow: no deeper state of its hole was found, and a hydrogen-like model with a calculated band mass of 0.25 free-electron masses binds it by under 0.01 eV. No positive state was found to be stable in the gap (though the crossing (+1/−1) lies only 0.08 eV inside the valence band).", "Counting from the valence-band top, the study from r²SCAN's energies, in the same gap, has (0/−1) shallow, under 0.01 eV from the valence-band top by a hydrogen-like model.", "At a charge of −1, it has 4 Dy at 2.64 to 2.74 Å and 4 Bi at 2.94 to 3.00 Å.", "In HSE06 some of the charge is in a band at a charge of 0, so that state is left out.", "These further numbers aren't settled. A state at a charge of 0 isn't counted, since some of the charge is in a band. If it is counted, then by HSE06's own states, at +1, 0 and −1, (0/−1) lies 0.34 eV inside the valence band. The energy of so spread an electron depends on the cell. At its one k-point, the perfect crystal's lowest empty level lies 0.17 eV above the conduction-band bottom, and the electron gains up to 0.11 eV by exchange with itself.", "Only its likeliest places were calculated, so a lower one may have been missed. With so narrow a gap in r²SCAN the bands are far from parabolic, so the band mass is rough, and so is a shallow level's depth. Only the nearest neighbours are listed, so longer bonds may be left out."]}, "run_times": {"this_property": ["Our DFT code, r²SCAN single point, 2 runs (3 atoms): 4 s (5×5×5 k-mesh) and 13 s (14×14×14 k-mesh) on 4 vCPUs (AMD EPYC).", "Our DFT code, HSE06 single point (3 atoms, 6×6×6 k-mesh): 9 s on 16 vCPUs (AMD EPYC).", "Our DFT code, HSE06 single point with band energies, 3 runs (3 atoms, 6×6×6 k-mesh, bands at 2 k-points): 20 to 24 s each on 16 vCPUs (AMD EPYC), summing to 65 s.", "Our DFT code, r²SCAN single point with band energies (3 atoms, 6×6×6 k-mesh, bands at 4 k-points): 4 s on 4 vCPUs (AMD EPYC).", "Our DFT code, r²SCAN DFPT permittivity and Born charges with their ground state (3 atoms, 5×5×5 k-mesh): 43 s on 4 vCPUs (AMD EPYC).", "Our DFT code, r²SCAN DFPT Γ-point phonons with their ground state (3 atoms, 5×5×5 k-mesh): 58 s on 4 vCPUs (AMD EPYC).", "pydefect, finite-size charge corrections, 13 runs: 4 to 9 s each on 4 vCPUs (AMD EPYC), summing to 81 s.", "Its runs, timed or not, include those on the perfect crystal, and the semilocal search for the defect's structures."]}}